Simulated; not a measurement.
{"pair": "Br–Xe", "atomic_numbers": [35, 54], "series": ["Short-range repulsion between Br and another atom", "Short-range repulsion between Xe and another atom"], "about": "The energy of two neutral atoms as they're pushed together, over that of the separate atoms in the same method. It sets how an ion scatters and slows in plasma etching, sputtering and implantation. Each value is that of the lowest electronic state found with the nuclei at rest. A real collision can be too fast to stay in that state, and can eject electrons, and in a solid the neighbours change the last few eV.", "method": "All-electron calculations in PySCF, spin-unrestricted, with scalar relativity (spin-free X2C), Gaussian nuclei, density fitting and no spin–orbit coupling. The basis is Dyall's uncontracted all-electron triple-zeta one, to which we added even-tempered diffuse functions, and d and f functions in its gaps. It has no counterpoise correction. Of the functionals, r²SCAN is the main one, and only ωB97M-V has a term for dispersion.", "search": "At each distance r²SCAN searched the spins and the numbers of filled σ, π, δ and φ orbitals, in the like double-zeta basis, with real orbitals and the symmetry C2v. It moved one electron at a time, tried the neighbouring distances' configurations and orbitals, and tried opposite spins on the two atoms. The other methods ranked up to twelve of its configurations within 2 eV of its lowest, in that basis. Its own lowest few and each of theirs were then run in the triple-zeta basis, where each method gives its lowest. They all start from r²SCAN's orbitals, so they can miss a state that it puts higher or lacks, as where Hartree–Fock would part the two spins further, or slide into another of the same symmetry. No solution's stability was tested, so one may be a saddle point, and too high. For each free atom, up to eight within 2 eV were run in every method. A d-block atom was also run from every high-spin filling of its s and d orbitals, and of their hybrids. Under about 100 eV, Hartree–Fock then made a like search of its own for the pair, and gives the lower of its two results. MP2 and CCSD(T) weren't run on that search's states.", "correlated_methods": "CCSD(T) is unrestricted MP2 in the triple-zeta basis, plus the difference between CCSD(T) and MP2 in the double-zeta one, without its highest empty orbitals. For the pair it's the lowest over the configurations that are lowest in r²SCAN, ωB97M-V or MP2. A run with an amplitude over 0.6 has broken down, and isn't counted, for the pair or for an atom. CCSD(T) also needs the same Hartree–Fock determinant in both bases. So under 100 eV it isn't given where a jump in the difference between their MP2 correlation energies suggests otherwise, as at about 0.2% of points. MP2 and CCSD(T) correlate the outer 35 of the 89 electrons, and are given only at distances where a gap still lies between those and the rest. In MP2 tests of four heavy pairs that freeze shallow shells, that raised the repulsion by up to 4% at 20 to 110 eV, and by up to 16% at a few eV.", "formulas": "ZBL, Kr–C and Molière aren't calculations of this pair. They're the general screened Coulomb formulas that simulators of sputtering and implantation use, with the last two on Firsov's screening length, as in SDTrimSP's manual (Mutzke et al., report IPP 2019-02).", "numerical_checks": "A sample of 89 pairs was searched again, about twice as widely. Atoms with open d shells are the hardest to search, and there is one such atom in 39 of those pairs, and two in 14. Of the sample's 1845 distances, the second search was over 0.05 eV lower at 5 (at worst by 0.08 eV, for Mg–La at 2.2 Å, or 4% of its energy of 2.11 eV), and the first at 4 (at worst by 0.12 eV, for Br–Zr at 2 Å, or 7.1% of its energy of -1.67 eV). At 24 test geometries of 12 pairs, a much finer grid, exact integrals on the same density, and dropping fewer nearly dependent functions each moved r²SCAN's repulsion by at most 0.004 eV, and at most 0.7%.", "lab_check": "This sort of pair hasn't been checked against measurements, which we have only for pairs of noble gases. Pairs of noble gases missed our check against 26 curves of 14 pairs, which were fitted to the scattering of fast beams between 1954 and 1974, and mostly come from one review (Leonas, Sov. Phys. Usp. 15, 266 (1973)). At the middles of those curves, from 0.4 to 78 eV, r²SCAN's closest approach is off by a mean 5.4% (the mark was 5%, the signed mean is +3.7% and the worst 13%), CCSD(T)'s by 5.4% and the ZBL formula's by 9.7%. In its changes between pairs, of a mean 0.61 Å, r²SCAN is off by 21% (the mark was a third), with the right sign in 219 of the 222 over 0.1 Å.", "free_atoms_in_r²SCAN": {"Br": {"spin": 1, "highest_filled_level_eV": -7.75}, "Xe": {"spin": 0, "highest_filled_level_eV": -8.59}}, "energies_eV": [{"distance_Å": 0.3, "r²SCAN": 11009.1, "LDA": 10981.7, "PBE0": 11002.5, "ωB97M-V": 11009.2, "Hartree–Fock": 11022.5, "ZBL": 11414.6, "Kr–C": 10794.7, "Molière": 11494.1}, {"distance_Å": 0.35, "r²SCAN": 7516.2, "LDA": 7492.7, "PBE0": 7511.9, "ωB97M-V": 7517.3, "Hartree–Fock": 7534.3, "ZBL": 7637.3, "Kr–C": 7208.0, "Molière": 8033.3}, {"distance_Å": 0.4, "r²SCAN": 5207.2, "LDA": 5188.5, "PBE0": 5203.7, "ωB97M-V": 5208.1, "Hartree–Fock": 5221.3, "ZBL": 5289.4, "Kr–C": 4970.4, "Molière": 5789.0}, {"distance_Å": 0.45, "r²SCAN": 3685.7, "LDA": 3669.6, "PBE0": 3683.4, "ωB97M-V": 3686.9, "Hartree–Fock": 3700.5, "ZBL": 3765.9, "Kr–C": 3517.6, "Molière": 4263.5}, {"distance_Å": 0.5, "r²SCAN": 2703.3, "LDA": 2690.1, "PBE0": 2701.6, "ωB97M-V": 2704.8, "Hartree–Fock": 2715.4, "ZBL": 2742.0, "Kr–C": 2543.7, "Molière": 3190.7}, {"distance_Å": 0.6, "r²SCAN": 1564.1, "LDA": 1554.5, "PBE0": 1563.1, "ωB97M-V": 1566.3, "Hartree–Fock": 1575.3, "ZBL": 1531.8, "Kr–C": 1400.8, "Molière": 1848.5}, {"distance_Å": 0.7, "r²SCAN": 946.0, "LDA": 937.8, "PBE0": 945.1, "ωB97M-V": 947.5, "Hartree–Fock": 955.9, "ZBL": 902.0, "Kr–C": 813.3, "Molière": 1104.9}, {"distance_Å": 0.8, "r²SCAN": 577.6, "LDA": 571.2, "PBE0": 576.9, "ωB97M-V": 578.8, "Hartree–Fock": 585.1, "MP2": 578.7, "CCSD(T)": 580.0, "ZBL": 552.2, "Kr–C": 490.8, "Molière": 674.9}, {"distance_Å": 0.9, "r²SCAN": 365.0, "LDA": 360.1, "PBE0": 364.6, "ωB97M-V": 366.1, "Hartree–Fock": 370.8, "MP2": 365.4, "CCSD(T)": 366.5, "ZBL": 348.6, "Kr–C": 304.8, "Molière": 419.0}, {"distance_Å": 1.0, "r²SCAN": 241.0, "LDA": 237.0, "PBE0": 240.7, "ωB97M-V": 241.9, "Hartree–Fock": 245.9, "MP2": 241.0, "CCSD(T)": 242.0, "ZBL": 225.8, "Kr–C": 193.3, "Molière": 263.4}, {"distance_Å": 1.1, "r²SCAN": 164.4, "LDA": 161.0, "PBE0": 164.2, "ωB97M-V": 165.2, "Hartree–Fock": 168.7, "MP2": 164.3, "CCSD(T)": 165.3, "ZBL": 149.5, "Kr–C": 124.6, "Molière": 167.2}, {"distance_Å": 1.2, "r²SCAN": 114.2, "LDA": 111.1, "PBE0": 114.0, "ωB97M-V": 114.9, "Hartree–Fock": 117.7, "MP2": 113.6, "CCSD(T)": 114.6, "ZBL": 100.9, "Kr–C": 81.28, "Molière": 107.1}, {"distance_Å": 1.3, "r²SCAN": 79.57, "LDA": 76.76, "PBE0": 79.26, "ωB97M-V": 80.05, "Hartree–Fock": 82.65, "MP2": 78.96, "CCSD(T)": 79.82, "ZBL": 69.37, "Kr–C": 53.54, "Molière": 69.04}, {"distance_Å": 1.4, "r²SCAN": 55.45, "LDA": 53.01, "PBE0": 55.17, "ωB97M-V": 55.87, "Hartree–Fock": 58.17, "MP2": 54.92, "CCSD(T)": 55.69, "ZBL": 48.47, "Kr–C": 35.54, "Molière": 44.78}, {"distance_Å": 1.5, "r²SCAN": 38.76, "LDA": 36.64, "PBE0": 38.51, "ωB97M-V": 39.12, "Hartree–Fock": 41.15, "MP2": 38.32, "CCSD(T)": 38.99, "ZBL": 34.38, "Kr–C": 23.74, "Molière": 29.2}, {"distance_Å": 1.6, "r²SCAN": 27.28, "LDA": 25.44, "PBE0": 27.06, "ωB97M-V": 27.59, "Hartree–Fock": 29.41, "MP2": 26.94, "CCSD(T)": 27.52, "ZBL": 24.72, "Kr–C": 15.94, "Molière": 19.12}, {"distance_Å": 1.8, "r²SCAN": 13.65, "LDA": 12.32, "PBE0": 13.54, "ωB97M-V": 13.95, "Hartree–Fock": 15.59, "MP2": 13.63, "CCSD(T)": 14.05, "ZBL": 13.24, "Kr–C": 7.274, "Molière": 8.292}, {"distance_Å": 2.0, "r²SCAN": 6.65, "LDA": 5.632, "PBE0": 6.597, "ωB97M-V": 6.946, "Hartree–Fock": 8.311, "MP2": 6.736, "CCSD(T)": 7.056, "ZBL": 7.373, "Kr–C": 3.365, "Molière": 3.641}, {"distance_Å": 2.2, "r²SCAN": 3.065, "LDA": 2.248, "PBE0": 3.046, "ωB97M-V": 3.315, "Hartree–Fock": 4.443, "MP2": 3.184, "CCSD(T)": 3.424, "ZBL": 4.234, "Kr–C": 1.573, "Molière": 1.615}, {"distance_Å": 2.4, "r²SCAN": 1.264, "LDA": 0.602, "PBE0": 1.276, "ωB97M-V": 1.478, "Hartree–Fock": 2.404, "MP2": 1.416, "CCSD(T)": 1.582, "ZBL": 2.489, "Kr–C": 0.741, "Molière": 0.722}, {"distance_Å": 2.6, "r²SCAN": 0.406, "LDA": -0.134, "PBE0": 0.441, "ωB97M-V": 0.59, "Hartree–Fock": 1.327, "MP2": 0.584, "CCSD(T)": 0.687, "ZBL": 1.49, "Kr–C": 0.352, "Molière": 0.325}, {"distance_Å": 2.8, "r²SCAN": 0.033, "LDA": -0.404, "PBE0": 0.082, "ωB97M-V": 0.185, "Hartree–Fock": 0.744, "MP2": 0.214, "CCSD(T)": 0.273, "ZBL": 0.903, "Kr–C": 0.168, "Molière": 0.147}, {"distance_Å": 3.0, "r²SCAN": -0.105, "LDA": -0.452, "PBE0": -0.049, "ωB97M-V": 0.014, "Hartree–Fock": 0.42, "MP2": 0.055, "CCSD(T)": 0.091, "ZBL": 0.553, "Kr–C": 0.081, "Molière": 0.067}], "closest_approach": {"about": "The turning point of a head-on collision with that energy in the centre-of-mass frame, by interpolating each method's energies.", "values": [{"energy_eV": 1, "distance_Å": {"r²SCAN": 2.447, "LDA": 2.335, "PBE0": 2.45, "ωB97M-V": 2.489, "Hartree–Fock": 2.697, "MP2": 2.481, "CCSD(T)": 2.512, "ZBL": 2.759, "Kr–C": 2.32, "Molière": 2.319}, "formulas'_errors_in_%_of_r²SCAN's_distance": {"ZBL": 12.8, "Kr–C": -5.2, "Molière": -5.2}, "of_the_methods_but_Hartree–Fock": {"spread_in_%_of_r²SCAN's_distance": 7.2, "against_ZBL": "all stop the atoms closer together"}}, {"energy_eV": 3, "distance_Å": {"r²SCAN": 2.205, "LDA": 2.142, "PBE0": 2.204, "ωB97M-V": 2.226, "Hartree–Fock": 2.327, "MP2": 2.215, "CCSD(T)": 2.235, "ZBL": 2.329, "Kr–C": 2.03, "Molière": 2.047}, "formulas'_errors_in_%_of_r²SCAN's_distance": {"ZBL": 5.6, "Kr–C": -7.9, "Molière": -7.2}, "of_the_methods_but_Hartree–Fock": {"spread_in_%_of_r²SCAN's_distance": 4.2, "against_ZBL": "all stop the atoms closer together"}}, {"energy_eV": 10, "distance_Å": {"r²SCAN": 1.888, "LDA": 1.855, "PBE0": 1.886, "ωB97M-V": 1.897, "Hartree–Fock": 1.941, "MP2": 1.889, "CCSD(T)": 1.9, "ZBL": 1.894, "Kr–C": 1.718, "Molière": 1.755}, "formulas'_errors_in_%_of_r²SCAN's_distance": {"ZBL": 0.3, "Kr–C": -9.0, "Molière": -7.0}, "of_the_methods_but_Hartree–Fock": {"spread_in_%_of_r²SCAN's_distance": 2.3, "against_ZBL": "they disagree on the sign"}}, {"energy_eV": 30, "distance_Å": {"r²SCAN": 1.573, "LDA": 1.555, "PBE0": 1.571, "ωB97M-V": 1.576, "Hartree–Fock": 1.594, "MP2": 1.569, "CCSD(T)": 1.575, "ZBL": 1.541, "Kr–C": 1.442, "Molière": 1.494}, "formulas'_errors_in_%_of_r²SCAN's_distance": {"ZBL": -2.0, "Kr–C": -8.3, "Molière": -5.0}, "of_the_methods_but_Hartree–Fock": {"spread_in_%_of_r²SCAN's_distance": 1.3, "against_ZBL": "all stop the atoms farther apart"}}, {"energy_eV": 100, "distance_Å": {"r²SCAN": 1.237, "LDA": 1.228, "PBE0": 1.236, "ωB97M-V": 1.238, "Hartree–Fock": 1.246, "MP2": 1.235, "CCSD(T)": 1.238, "ZBL": 1.202, "Kr–C": 1.151, "Molière": 1.215}, "formulas'_errors_in_%_of_r²SCAN's_distance": {"ZBL": -2.8, "Kr–C": -6.9, "Molière": -1.7}, "of_the_methods_but_Hartree–Fock": {"spread_in_%_of_r²SCAN's_distance": 0.8, "against_ZBL": "all stop the atoms farther apart"}}, {"energy_eV": 300, "distance_Å": {"r²SCAN": 0.946, "LDA": 0.943, "PBE0": 0.946, "ωB97M-V": 0.947, "Hartree–Fock": 0.95, "MP2": 0.946, "CCSD(T)": 0.947, "ZBL": 0.934, "Kr–C": 0.903, "Molière": 0.972}, "formulas'_errors_in_%_of_r²SCAN's_distance": {"ZBL": -1.3, "Kr–C": -4.5, "Molière": 2.7}, "of_the_methods_but_Hartree–Fock": {"spread_in_%_of_r²SCAN's_distance": 0.5, "against_ZBL": "all stop the atoms farther apart"}}, {"energy_eV": 1000, "distance_Å": {"r²SCAN": 0.689, "LDA": 0.687, "PBE0": 0.689, "ωB97M-V": 0.689, "Hartree–Fock": 0.691, "ZBL": 0.68, "Kr–C": 0.661, "Molière": 0.72}, "formulas'_errors_in_%_of_r²SCAN's_distance": {"ZBL": -1.3, "Kr–C": -4.0, "Molière": 4.5}, "of_the_methods_but_Hartree–Fock": {"spread_in_%_of_r²SCAN's_distance": 0.3, "against_ZBL": "all stop the atoms farther apart"}}, {"energy_eV": 3000, "distance_Å": {"r²SCAN": 0.4827, "LDA": 0.4819, "PBE0": 0.4826, "ωB97M-V": 0.4828, "Hartree–Fock": 0.4834, "ZBL": 0.4855, "Kr–C": 0.4742, "Molière": 0.511}, "formulas'_errors_in_%_of_r²SCAN's_distance": {"ZBL": 0.6, "Kr–C": -1.8, "Molière": 5.9}, "of_the_methods_but_Hartree–Fock": {"spread_in_%_of_r²SCAN's_distance": 0.2, "against_ZBL": "all stop the atoms closer together"}}]}, "momentum_transfer_cross_section": {"about": "The classical scattering integral of 1 − cos θ over the impact area, at that energy in the centre-of-mass frame, by our own quadrature. A calculated curve counts only where it's positive, so the pair's attraction is left out. The nuclear stopping is the energy that the moving atom loses to one at rest, integrated over the impact area, and so is that area times half its loss in a head-on collision. It's for the elements' mean masses, and leaves out electronic stopping.", "values": [{"energy_eV": 100, "area_Å²": {"r²SCAN": 5.6, "LDA": 5.52, "PBE0": 5.59, "ωB97M-V": 5.61, "Hartree–Fock": 5.69, "MP2": 5.58, "CCSD(T)": 5.6, "ZBL": 5.27, "Kr–C": 4.78, "Molière": 5.25}, "formulas'_errors_in_%_of_r²SCAN's_area": {"ZBL": -6.0, "Kr–C": -14.8, "Molière": -6.3}, "nuclear_stopping": {"Br on Xe": {"energy_in_the_laboratory_eV": 161, "eV_Å²": {"r²SCAN": 424.0, "ZBL": 398.0}}, "Xe on Br": {"energy_in_the_laboratory_eV": 264, "eV_Å²": {"r²SCAN": 697.0, "ZBL": 655.0}}}}, {"energy_eV": 300, "area_Å²": {"r²SCAN": 3.39, "LDA": 3.36, "PBE0": 3.39, "ωB97M-V": 3.4, "Hartree–Fock": 3.43, "MP2": 3.39, "CCSD(T)": 3.4, "ZBL": 3.25, "Kr–C": 3.03, "Molière": 3.45}, "formulas'_errors_in_%_of_r²SCAN's_area": {"ZBL": -4.3, "Kr–C": -10.8, "Molière": 1.8}, "nuclear_stopping": {"Br on Xe": {"energy_in_the_laboratory_eV": 483, "eV_Å²": {"r²SCAN": 770.0, "ZBL": 737.0}}, "Xe on Br": {"energy_in_the_laboratory_eV": 793, "eV_Å²": {"r²SCAN": 1270.0, "ZBL": 1210.0}}}}, {"energy_eV": 1000, "area_Å²": {"r²SCAN": 1.83, "LDA": 1.82, "PBE0": 1.83, "ωB97M-V": 1.83, "Hartree–Fock": 1.84, "ZBL": 1.78, "Kr–C": 1.68, "Molière": 1.98}, "formulas'_errors_in_%_of_r²SCAN's_area": {"ZBL": -2.5, "Kr–C": -8.0, "Molière": 8.6}, "nuclear_stopping": {"Br on Xe": {"energy_in_the_laboratory_eV": 1609, "eV_Å²": {"r²SCAN": 1380.0, "ZBL": 1350.0}}, "Xe on Br": {"energy_in_the_laboratory_eV": 2643, "eV_Å²": {"r²SCAN": 2270.0, "ZBL": 2220.0}}}}, {"energy_eV": 3000, "area_Å²": {"r²SCAN": 0.952, "LDA": 0.949, "PBE0": 0.952, "ωB97M-V": 0.953, "Hartree–Fock": 0.956, "ZBL": 0.947, "Kr–C": 0.9, "Molière": 1.06}, "formulas'_errors_in_%_of_r²SCAN's_area": {"ZBL": -0.6, "Kr–C": -5.5, "Molière": 11.6}, "nuclear_stopping": {"Br on Xe": {"energy_in_the_laboratory_eV": 4826, "eV_Å²": {"r²SCAN": 2160.0, "ZBL": 2150.0}}, "Xe on Br": {"energy_in_the_laboratory_eV": 7929, "eV_Å²": {"r²SCAN": 3550.0, "ZBL": 3530.0}}}}]}, "electronic_states": {"about": "In r²SCAN. The screening is the energy as a share of the bare nuclei's repulsion. The spin is the excess of electrons with one spin over those with the other, or 2S. Where S² is well over S(S + 1), the determinant mixes several spin states, and its spin needn't be the true ground state's. Other methods' spins are given where their lowest configuration's differs. A dipole is positive if the second atom's end is. The next configuration's energy is over the lowest's, and is given only where one that was run lies within 1 eV. It has to differ in its numbers of σ, π, δ or φ electrons, or of doubly filled orbitals.", "values": [{"distance_Å": 0.3, "screening": 0.121, "electrons": "32 σ, 38 π, 15 δ, 4 φ", "spin": 3, "S²": 3.76, "highest_filled_level_eV": -4.2, "dipole_D": -2.49, "next_configuration_eV": 0.79, "starts_tried": 17}, {"distance_Å": 0.35, "screening": 0.0967, "electrons": "32 σ, 37 π, 16 δ, 4 φ", "spin": 1, "S²": 0.76, "highest_filled_level_eV": -2.65, "dipole_D": -1.29, "next_configuration_eV": 0.82, "starts_tried": 17}, {"distance_Å": 0.4, "screening": 0.0765, "electrons": "34 σ, 36 π, 15 δ, 4 φ", "spin": 1, "S²": 0.75, "highest_filled_level_eV": -3.21, "dipole_D": -1.51, "starts_tried": 20}, {"distance_Å": 0.45, "screening": 0.0609, "electrons": "34 σ, 36 π, 15 δ, 4 φ", "spin": 1, "S²": 0.75, "highest_filled_level_eV": -2.71, "dipole_D": -2.38, "starts_tried": 24}, {"distance_Å": 0.5, "screening": 0.0497, "electrons": "35 σ, 38 π, 14 δ, 2 φ", "spin": 7, "S²": 15.75, "highest_filled_level_eV": -3.82, "dipole_D": -1.01, "spin_in_other_methods": {"LDA": 3, "PBE0": 3, "ωB97M-V": 3}, "next_configuration_eV": 0.25, "starts_tried": 30}, {"distance_Å": 0.6, "screening": 0.0345, "electrons": "36 σ, 38 π, 14 δ, 1 φ", "spin": 5, "S²": 8.76, "highest_filled_level_eV": -2.59, "dipole_D": -0.69, "next_configuration_eV": 0.75, "starts_tried": 25}, {"distance_Å": 0.7, "screening": 0.0243, "electrons": "36 σ, 40 π, 13 δ", "spin": 1, "S²": 0.75, "highest_filled_level_eV": -3.62, "dipole_D": -1.02, "next_configuration_eV": 0.65, "starts_tried": 18}, {"distance_Å": 0.8, "screening": 0.017, "electrons": "36 σ, 40 π, 13 δ", "spin": 1, "S²": 0.75, "highest_filled_level_eV": -2.89, "dipole_D": -0.51, "starts_tried": 15}, {"distance_Å": 0.9, "screening": 0.0121, "electrons": "36 σ, 40 π, 13 δ", "spin": 1, "S²": 0.75, "highest_filled_level_eV": -2.52, "dipole_D": -0.12, "starts_tried": 14}, {"distance_Å": 1.0, "screening": 0.00885, "electrons": "36 σ, 40 π, 13 δ", "spin": 1, "S²": 0.75, "highest_filled_level_eV": -2.15, "dipole_D": -0.06, "next_configuration_eV": 0.99, "starts_tried": 9}, {"distance_Å": 1.1, "screening": 0.00665, "electrons": "36 σ, 40 π, 13 δ", "spin": 1, "S²": 0.75, "highest_filled_level_eV": -1.78, "dipole_D": -0.17, "next_configuration_eV": 0.56, "starts_tried": 8}, {"distance_Å": 1.2, "screening": 0.00504, "electrons": "36 σ, 40 π, 13 δ", "spin": 1, "S²": 0.75, "highest_filled_level_eV": -1.44, "dipole_D": -0.24, "next_configuration_eV": 0.08, "starts_tried": 8}, {"distance_Å": 1.3, "screening": 0.0038, "electrons": "37 σ, 40 π, 12 δ", "spin": 1, "S²": 0.75, "highest_filled_level_eV": -2.26, "dipole_D": 0.41, "next_configuration_eV": 0.4, "starts_tried": 8}, {"distance_Å": 1.4, "screening": 0.00285, "electrons": "37 σ, 40 π, 12 δ", "spin": 1, "S²": 0.75, "highest_filled_level_eV": -2.21, "dipole_D": 0.55, "next_configuration_eV": 0.82, "starts_tried": 8}, {"distance_Å": 1.5, "screening": 0.00214, "electrons": "37 σ, 40 π, 12 δ", "spin": 1, "S²": 0.75, "highest_filled_level_eV": -2.17, "dipole_D": 0.77, "starts_tried": 8}, {"distance_Å": 1.6, "screening": 0.0016, "electrons": "37 σ, 40 π, 12 δ", "spin": 1, "S²": 0.75, "highest_filled_level_eV": -2.12, "dipole_D": 1.0, "starts_tried": 8}, {"distance_Å": 1.8, "screening": 0.000903, "electrons": "37 σ, 40 π, 12 δ", "spin": 1, "S²": 0.75, "highest_filled_level_eV": -2.21, "dipole_D": -0.03, "starts_tried": 8}, {"distance_Å": 2.0, "screening": 0.000489, "electrons": "37 σ, 40 π, 12 δ", "spin": 1, "S²": 0.75, "highest_filled_level_eV": -3.17, "dipole_D": 0.77, "starts_tried": 5}, {"distance_Å": 2.2, "screening": 0.000248, "electrons": "37 σ, 40 π, 12 δ", "spin": 1, "S²": 0.75, "highest_filled_level_eV": -4.34, "dipole_D": 1.63, "starts_tried": 6}, {"distance_Å": 2.4, "screening": 0.000111, "electrons": "37 σ, 40 π, 12 δ", "spin": 1, "S²": 0.75, "highest_filled_level_eV": -5.41, "dipole_D": 2.12, "starts_tried": 6}, {"distance_Å": 2.6, "screening": 3.88e-05, "electrons": "37 σ, 40 π, 12 δ", "spin": 1, "S²": 0.75, "highest_filled_level_eV": -6.3, "dipole_D": 2.29, "starts_tried": 6}, {"distance_Å": 2.8, "screening": 3.36e-06, "electrons": "37 σ, 40 π, 12 δ", "spin": 1, "S²": 0.75, "highest_filled_level_eV": -7.02, "dipole_D": 2.21, "starts_tried": 6}, {"distance_Å": 3.0, "screening": -1.15e-05, "electrons": "37 σ, 40 π, 12 δ", "spin": 1, "S²": 0.75, "highest_filled_level_eV": -7.16, "dipole_D": 1.97, "next_configuration_eV": 0.78, "starts_tried": 6}]}, "convergence_with_the_basis": [{"distance_Å": 0.5, "r²SCAN_eV": {"double_zeta": 2735.6, "triple_zeta": 2703.3, "quadruple_zeta": 2696.2}, "triple_over_quadruple_in_%": 0.3}, {"distance_Å": 0.9, "r²SCAN_eV": {"double_zeta": 368.5, "triple_zeta": 365.0, "quadruple_zeta": 364.0}, "triple_over_quadruple_in_%": 0.3}, {"distance_Å": 1.6, "r²SCAN_eV": {"double_zeta": 27.54, "triple_zeta": 27.28, "quadruple_zeta": 27.17}, "triple_over_quadruple_in_%": 0.4}, {"distance_Å": 2.2, "r²SCAN_eV": {"double_zeta": 3.093, "triple_zeta": 3.065, "quadruple_zeta": 3.035}, "triple_over_quadruple_in_%": 1.0}], "against_VASP": {"about": "How close VASP's PAW files can come. These are other runs than those above: r²SCAN without spin and with Fermi smearing of 0.3 eV, for the pair and its atoms, so that both codes treat spin and occupations alike. The values are free energies. VASP had its PBE-made files, a cubic box of 11 Å and the stated cutoff. Its error is against PySCF with all electrons, and includes those of its frozen cores, its overlapping spheres, its cutoff and its box, and that of PySCF's basis. The box's reached 3.5% in tests with Cs, at 3 eV. VASP's error is given as a percentage only where the all-electron repulsion is over 3 eV. A null is a run that didn't converge or finish, as VASP's may not where its spheres overlap far.", "values": [{"distance_Å": 1.0, "all_electrons_eV": 241.1, "VASP_eV": {"Br and Xe at 400 eV": 217.4, "Br_GW and Xe_sv_GW at 900 eV": 203.9}, "error_in_%": {"Br and Xe at 400 eV": -9.8, "Br_GW and Xe_sv_GW at 900 eV": -15.4}}, {"distance_Å": 1.1, "all_electrons_eV": 164.4, "VASP_eV": {"Br and Xe at 400 eV": 159.6, "Br_GW and Xe_sv_GW at 900 eV": 145.3}, "error_in_%": {"Br and Xe at 400 eV": -2.9, "Br_GW and Xe_sv_GW at 900 eV": -11.6}}, {"distance_Å": 1.2, "all_electrons_eV": 114.1, "VASP_eV": {"Br and Xe at 400 eV": 115.7, "Br_GW and Xe_sv_GW at 900 eV": 105.7}, "error_in_%": {"Br and Xe at 400 eV": 1.4, "Br_GW and Xe_sv_GW at 900 eV": -7.4}}, {"distance_Å": 1.3, "all_electrons_eV": 79.61, "VASP_eV": {"Br and Xe at 400 eV": 82.94, "Br_GW and Xe_sv_GW at 900 eV": 76.87}, "error_in_%": {"Br and Xe at 400 eV": 4.2, "Br_GW and Xe_sv_GW at 900 eV": -3.4}}, {"distance_Å": 1.4, "all_electrons_eV": 55.58, "VASP_eV": {"Br and Xe at 400 eV": 58.91, "Br_GW and Xe_sv_GW at 900 eV": 55.17}, "error_in_%": {"Br and Xe at 400 eV": 6.0, "Br_GW and Xe_sv_GW at 900 eV": -0.7}}, {"distance_Å": 1.5, "all_electrons_eV": 38.91, "VASP_eV": {"Br and Xe at 400 eV": 41.66, "Br_GW and Xe_sv_GW at 900 eV": 39.03}, "error_in_%": {"Br and Xe at 400 eV": 7.1, "Br_GW and Xe_sv_GW at 900 eV": 0.3}}, {"distance_Å": 1.6, "all_electrons_eV": 27.42, "VASP_eV": {"Br and Xe at 400 eV": 29.52, "Br_GW and Xe_sv_GW at 900 eV": 27.49}, "error_in_%": {"Br and Xe at 400 eV": 7.7, "Br_GW and Xe_sv_GW at 900 eV": 0.2}}, {"distance_Å": 1.8, "all_electrons_eV": 13.84, "VASP_eV": {"Br and Xe at 400 eV": 15.04, "Br_GW and Xe_sv_GW at 900 eV": 13.81}, "error_in_%": {"Br and Xe at 400 eV": 8.7, "Br_GW and Xe_sv_GW at 900 eV": -0.2}}, {"distance_Å": 2.0, "all_electrons_eV": 6.871, "VASP_eV": {"Br and Xe at 400 eV": 7.499, "Br_GW and Xe_sv_GW at 900 eV": 6.836}, "error_in_%": {"Br and Xe at 400 eV": 9.1, "Br_GW and Xe_sv_GW at 900 eV": -0.5}}, {"distance_Å": 2.2, "all_electrons_eV": 3.293, "VASP_eV": {"Br and Xe at 400 eV": 3.591, "Br_GW and Xe_sv_GW at 900 eV": 3.258}, "error_in_%": {"Br and Xe at 400 eV": 9.1, "Br_GW and Xe_sv_GW at 900 eV": -1.1}}]}, "run_times": ["a free atom's levels in PySCF, in r²SCAN and then Hartree–Fock, to choose its frozen core, 2 runs (1 atoms): 4 to 5 s each on 16 vCPUs (AMD EPYC).", "all-electron runs of a free atom in PySCF: a search of its configurations in r²SCAN, and then LDA, PBE0, ωB97M-V, Hartree–Fock, MP2 and CCSD(T), 2 runs (1 atoms): 13 to 33 s each on 16 vCPUs (AMD EPYC).", "all-electron runs of the pair at each distance in PySCF: a search of its configurations in r²SCAN, and then LDA, PBE0, ωB97M-V, Hartree–Fock, MP2 and CCSD(T) (2 atoms): 4,971 s on 32 vCPUs (Intel Xeon).", "a search of the pair's configurations, in all-electron Hartree–Fock in PySCF (2 atoms): 1,114 s on 16 vCPUs (AMD EPYC).", "all-electron r²SCAN single points without spin in PySCF, of the pair and its atoms (2 atoms): 148 s on 16 vCPUs (AMD EPYC)."]}